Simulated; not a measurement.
{"formula": "PbCN2", "space_group": "Pnma", "property": "large polarons", "method": {"name": "r²SCAN+rVV10, by Fröhlich's model and Feynman's solution of it, from the band masses, the Born charges and the vibrations at Γ, with the response to a field in r²SCAN", "program": "dft", "known_error": "In our tests on six simple semiconductors and halides, the electrons' coupling lay within 20% of the value that follows from measurements in five (listed by Devreese, arXiv:cond-mat/0004497) and was half of it in CuCl (whose measured phonon we took from memory), and holes, edges of d or f bands and compounds of Pb, Bi or Po weren't tested."}, "notes": ["Spin–orbit coupling is left out. Where an edge is made of the levels of Pb, other than s levels, it can change that carrier's mass severalfold, and the other values change with the mass.", "Masses are in electron masses, at the polar phonons' energy from each band edge, and α is the Fröhlich coupling. The model leaves out short-range forces, which can trap a carrier whatever its α.", "Here k is in the reciprocal vectors of the cell that is given.", "The remaining notes are on the crystal's structure and ground state.", "With spin–orbit coupling a gap in r²SCAN+rVV10 is usually too narrow, so it needn't be nearer the real one than the gap without."], "caution": "Some of these results are doubtful; see the notes after them.", "values": {"electron_frohlich_coupling": 2.16, "electron_polaron_binding_meV": 84, "electron_polaron_mass_m_e": 0.79, "hole_frohlich_coupling": null, "hole_polaron_binding_meV": null, "hole_polaron_mass_m_e": null, "mean_longitudinal_polar_phonon_meV": 38}, "structure": {"cell": {"a": 5.535, "b": 3.83, "c": 11.714}, "sites": [["Pb", "4c", 0.1097, 0.25, 0.1378], ["C", "4c", 0.3814, 0.25, 0.9005], ["N", "4c", 0.0812, 0.25, 0.6425], ["N", "4c", 0.1723, 0.25, 0.9392]], "relaxed_in": "r²SCAN+rVV10", "starting_structure": "a calculated one from the Materials Project"}, "ground_state": {"method": "r²SCAN+rVV10", "program": "dft", "energy_above_hull_meV_per_atom": 53, "magnetic_order": "none"}, "notes_on_the_results": {"notes": ["ε∞ is 5.75 and ε₀ is 35.9, and 1/ε∞ − 1/ε₀, as a mean over directions, is 0.147. The longitudinal polar modes that screen most lie between 20 and 48 meV.", "Electrons, at the zone-boundary point k = (0.5, 0, 0.5): the conductivity mass is 0.51, and α uses ⟨√m⟩² = 0.53, over 2 bands. Summed over the polar modes, α is 2.16, and with a mean phonon of 38 meV the length √(ħ/2mω) is 13.8 Å. The polaron is bound by 84.0 meV, and its mass is 0.79. The bands' mixing, which is left out, would make the polaron heavier.", "Holes, at a point near k = (0.22, 0, 0): the conductivity mass is 0.99, and α uses ⟨√m⟩² = 1.0. Summed over the polar modes, α is 3.02, and with a mean phonon of 38 meV the length √(ħ/2mω) is 9.8 Å. The polaron is bound by 120 meV, and its mass is 2.0. None of these numbers for the holes counts as a value, since in r²SCAN+rVV10 another valley at a point near k = (0.5, 0.37, 0.49), or a flat stretch of the band, lies within 0.05 eV of their edge, and the model leaves that out.", "The lowest vibration at Γ, at 16 cm⁻¹, is too near zero to tell whether the crystal would distort.", "The remaining notes are on the crystal's structure and ground state.", "Spin–orbit coupling narrows the gap in r²SCAN+rVV10 little, if at all. In our tests on such compounds of Pb, Bi or Po, that gap was typically 20 to 30% narrower than HSE06's, which may itself be too wide."]}, "run_times": {"this_property": ["r²SCAN+rVV10 finite-difference Γ-point phonons with their ground state (16 atoms, 64 k-points): 53 s on 16 vCPUs (Intel Xeon).", "r²SCAN DFPT permittivity and Born charges with their ground state (16 atoms, 64 k-points, further k-points of its own for the field's response): 19 s on 16 vCPUs (AMD EPYC).", "r²SCAN+rVV10 single point with band energies, 2 runs (16 atoms, 32 k-points): 7 s (bands at 56 k-points) and 11 s (bands at 99 k-points) on 16 vCPUs (Intel Xeon).", "r²SCAN+rVV10 single point with band energies, 3 runs (16 atoms, 32 k-points): from 6 s to 7 s (both of those: bands at 13 k-points) on 4 vCPUs (Intel Xeon), summing to 20 s.", "Together these used 25 vCPU-minutes."]}}